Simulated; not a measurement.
{"formula": "ZrVO4", "space_group": "I4_1/a", "property": "surface energy and band edges", "of": {"face": "(0 0 1)", "termination": "2 O, with ZrV at 0.87 Å beneath it as cut"}, "method": {"name": "r²SCAN+U (U = 1 eV on V) on a slab, with HSE06 for the band edges that are marked so", "program": "dft", "known_error": "Magnets with a gap are untested, and on ten faces of other crystals ionisation energies were on average 0.8 eV too low in r²SCAN and 0.4 eV off in HSE06, and up to 1.7 and 1.1 too low. No slab in those tests had a U."}, "notes": ["The slab was started in the crystal's magnetic order, and no other was tried at the face.", "The moments are sizes, for each element's outermost atoms, however deep those lie. Each is within a sphere whose radius is about 0.4 of its atom's shortest bond, so a change in that bond at the face changes the value by that alone.", "The cut breaks 16.5 Zr–O (2.28 Å) bonds per nm², for the two new faces together.", "In the slab's middle, the orbitals that have a U started from the crystal's own filling. Near its faces they went on from a thinner slab's, which had started from that too. The free atoms were slightly shaken. The outer ions' other fillings weren't searched, and one may lie lower.", "The slab is bare and stoichiometric. A learned potential (PET-OMat) chose its cut and starting positions, from which r²SCAN+U relaxed it, with its middle held. A reconstruction may have been missed.", "The remaining notes are on the crystal's structure and ground state.", "r²SCAN+U can choose the wrong magnetic order, or give one to a crystal that really has none.", "A U can give moments to a compound with one d electron that really has none, as it does the metal SrVO₃, and VO₂, whose ions really pair."], "caution": "Some of these results are doubtful; see the notes after them.", "structure": {"origin_choice": 2, "cell": {"a": 4.93, "c": 10.532}, "sites": [["Zr", "4a", 0, 0.25, 0.125], ["V", "4b", 0, 0.25, 0.625], ["O", "16f", 0.1773, 0.0194, 0.2927]], "relaxed_in": "r²SCAN+U (U = 1 eV on V)", "starting_structure": "a calculated one from the Alexandria database", "slab": {"atoms": 36, "thickness_A": 15.8, "surface_cell": {"a": 4.93, "b": 4.93, "gamma": 90.0}}}, "values": {"surface_energy_J_per_m2": 1.05, "ionisation_energy_eV": 5.59, "electron_affinity_eV": 4.96, "ionisation_energy_hse06_eV": 6.58, "electron_affinity_hse06_eV": 4.41, "gap_at_face_eV": 0.64, "tensile_surface_stress_averaged_over_directions_N_per_m": 2.9, "outer_atoms_move_out_from_slab_middle_A": {"O": 0.02}, "moment_within_spheres_of_topmost_atoms_μB": {"V": 0.75}, "their_moment_within_spheres_in_the_crystal_μB": {"V": 0.76}}, "ground_state": {"method": "r²SCAN+U", "program": "dft", "energy_above_hull_meV_per_atom": 29, "magnetic_order": "ferromagnetic", "kind_of_order_is_decided_in_this_method": false}, "notes_on_the_results": {"notes": ["In HSE06 the crystal and the slab may have their open shells in different states, so its band edges are less sure.", "The remaining notes are on the crystal's structure and ground state.", "Another structure of this formula, one from Alexandria in space group P2/c, lies 23 meV per atom below the crystal.", "The magnetic order is undecided, since the lowest states are too close to rank with confidence.", "The gap depends on the order: in r²SCAN+U and on the same k-points, another state, with opposed spins and no net moment, has a gap that is 0.26 eV wider."]}, "run_times": {"this_property": ["The learned potential PET-OMat, first guess at the structure, which DFT may not use (12 atoms): 10 s on 4 vCPUs (AMD EPYC).", "The learned potential PET-OMat, screening and relaxations of candidate slabs, 4 runs (at most 96 atoms): from 40 s (1 face) to 5.3 min (12 faces) on 16 vCPUs, summing to 11 min.", "r²SCAN+U relaxation in a fixed cell, 11 runs (spin-polarised): from 35 s (12 atoms, 240 k-points, 5 steps) to 8.2 min (60 atoms, 20 k-points, cell with vacuum, 8 steps) on 16 vCPUs, summing to 31 min.", "r²SCAN+U single point, 3 runs (12 atoms, spin-polarised): from 53 s (240 k-points) to 70 s (252 k-points) on 4 vCPUs (Intel Xeon), summing to 3.1 min.", "r²SCAN+U single point, 11 runs (spin-polarised, cell with vacuum): from 15 s (24 atoms, 16 k-points) to 1.8 min (72 atoms, 25 k-points) on 16 vCPUs, summing to 12 min.", "r²SCAN+U single point with band energies, 4 runs (spin-polarised, cell with vacuum): from 1.7 min (60 atoms, 30 k-points, bands at 29 k-points) to 7.4 min (72 atoms, 25 k-points, bands at 20 k-points) on 16 vCPUs, summing to 17 min.", "r²SCAN+U single point with band energies, 2 runs (12 atoms, bands at 1 k-point, spin-polarised): 15 s (75 k-points) and 17 s (147 k-points) on 4 vCPUs (Intel Xeon).", "HSE06 single point (12 atoms, 75 k-points, spin-polarised): 16 s on 16 vCPUs (Intel Xeon).", "HSE06 single point, 3 runs (spin-polarised, cell with vacuum): from 7.5 min (24 atoms, 16 k-points) to 2.3 h (48 atoms, 9 k-points) on 16 vCPUs, summing to 3.0 h.", "Together these used 68 vCPU-hours.", "These runs were for 4 cuts of its faces together."]}}